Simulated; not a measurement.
{"formula": "K3Gd(C2O4)3·3H2O", "space_group": "P-1", "property": "electric field gradients and quadrupole couplings", "method": {"name": "r²SCAN+rVV10", "program": "dft", "known_error": "In our tests on 74 crystals, none a known magnet or with a U, 83 quadrupole couplings lay typically 10% from the measured ones, but small ones can be far off, and in four salts with nearly degenerate d orbitals Fe's Mössbauer splittings were mostly 1.6 to 3 times too large."}, "notes": ["The gradients are for atoms at rest. Vzz is the tensor's principal value of largest size. A coupling is the size of eQVzz/h, for the isotope's tabulated quadrupole moment Q (Stone, IAEA, INDC(NDS)-0833, 2021). A site's number counts its element's sites in the structure's order.", "Spin–orbit coupling is left out, which can move the gradients at and beside Gd. In our tests it moved some heavy elements' by next to nothing, and Bi's in Bi₂Se₃ by over half.", "The gradient at Gd is less sure than the known error says: in our tests on three metals, Gd's was 0.4 to 1.6 times the measured one.", "The gradients are those of the magnetic state, whose order, uneven filling of the orbitals or slight distortion can give a site a gradient or an asymmetry that the structure's symmetry forbids. Where it makes a site's atoms differ, the largest is given. An NQR line leaves out the hyperfine field of that order, which would split it.", "Our tests had no ²H. Where water or a CH₃, NH₃ or NH₄ group turns, a measured coupling is an average, and can be far smaller.", "The remaining notes are on the crystal's structure and ground state.", "The gap in r²SCAN+rVV10 is typically 20 to 30% too narrow, by our tests.", "r²SCAN+rVV10 can choose the wrong magnetic order, or give one to a crystal that really has none."], "caution": "Some of these results are doubtful; see the notes after them.", "structure": {"cell": {"a": 8.377, "b": 9.208, "c": 9.579, "alpha": 98.32, "beta": 90.16, "gamma": 96.03}, "sites": [["K", "2i", 0.0449, 0.3136, 0.3892], ["K", "2i", 0.2932, 0.139, 0.1115], ["K", "2i", 0.3443, 0.7888, 0.3012], ["Gd", "2i", 0.2317, 0.3561, 0.7771], ["H", "2i", 0.1377, 0.857, 0.9731], ["H", "2i", 0.2707, 0.1044, 0.5332], ["H", "2i", 0.2705, 0.7604, 0.9955], ["H", "2i", 0.3751, 0.2415, 0.4987], ["H", "2i", 0.377, 1.0121, 0.7943], ["H", "2i", 0.4265, 0.8846, 0.6869], ["C", "2i", 0.0342, 0.4588, 0.0566], ["C", "2i", 0.0343, 0.9227, 0.322], ["C", "2i", 0.0703, 0.0238, 0.7906], ["C", "2i", 0.3248, 0.6143, 0.6002], ["C", "2i", 0.4706, 0.5772, 0.0002], ["C", "2i", 0.4928, 0.5789, 0.6493], ["O", "2i", -0.0018, 0.7906, 0.3433], ["O", "2i", 0.0126, 0.5087, 0.8194], ["O", "2i", 0.0263, 0.9039, 0.8311], ["O", "2i", 0.1304, 0.3668, 0.0162], ["O", "2i", 0.146, 0.0111, 0.3791], ["O", "2i", 0.1954, 0.1088, 0.8326], ["O", "2i", 0.2128, 0.5094, 0.5967], ["O", "2i", 0.2127, 0.838, 0.0456], ["O", "2i", 0.3091, 0.7389, 0.5703], ["O", "2i", 0.3375, 0.1912, 0.5791], ["O", "2i", 0.3497, 0.5846, 0.9254], ["O", "2i", 0.3891, 0.327, 0.3536], ["O", "2i", 0.4521, 0.3151, 0.9246], ["O", "2i", 0.47, 0.9636, 0.7607], ["O", "2i", 0.4942, 0.4548, 0.6894]], "relaxed_in": "r²SCAN+rVV10", "starting_structure": "a calculated one from the Materials Project"}, "values": {"sites": {"K1": {"Vzz_1e21_V_per_m2": 0.63, "asymmetry": 0.53, "Vzz_axis": "at 86° to its shortest bond (to O)", "isotope": "39K", "quadrupole_coupling_size_MHz": 0.912, "highest_NQR_line_MHz": 0.477}, "K2": {"Vzz_1e21_V_per_m2": -1.99, "asymmetry": 0.51, "Vzz_axis": "towards a neighbouring O", "isotope": "39K", "quadrupole_coupling_size_MHz": 2.9, "highest_NQR_line_MHz": 1.51}, "K3": {"Vzz_1e21_V_per_m2": 1.52, "asymmetry": 0.71, "Vzz_axis": "at 67° to its shortest bond (to O)", "isotope": "39K", "quadrupole_coupling_size_MHz": 2.21, "highest_NQR_line_MHz": 1.2}, "Gd": {"Vzz_1e21_V_per_m2": 2.46, "asymmetry": 0.86, "isotope": "155Gd", "quadrupole_coupling_size_MHz": 75.6, "highest_NQR_line_MHz": 42.2}, "H1": {"Vzz_1e21_V_per_m2": 3.4, "asymmetry": 0.14, "isotope": "2H", "quadrupole_coupling_size_MHz": 0.235, "highest_NQR_line_MHz": 0.184}, "H2": {"Vzz_1e21_V_per_m2": 3.75, "asymmetry": 0.11, "isotope": "2H", "quadrupole_coupling_size_MHz": 0.259, "highest_NQR_line_MHz": 0.202}, "H3": {"Vzz_1e21_V_per_m2": 3.71, "asymmetry": 0.14, "isotope": "2H", "quadrupole_coupling_size_MHz": 0.257, "highest_NQR_line_MHz": 0.201}, "H4": {"Vzz_1e21_V_per_m2": 3.06, "asymmetry": 0.13, "isotope": "2H", "quadrupole_coupling_size_MHz": 0.212, "highest_NQR_line_MHz": 0.166}, "H5": {"Vzz_1e21_V_per_m2": 3.85, "asymmetry": 0.12, "isotope": "2H", "quadrupole_coupling_size_MHz": 0.266, "highest_NQR_line_MHz": 0.208}, "H6": {"Vzz_1e21_V_per_m2": 3.57, "asymmetry": 0.12, "isotope": "2H", "quadrupole_coupling_size_MHz": 0.247, "highest_NQR_line_MHz": 0.193}, "C1": {"Vzz_1e21_V_per_m2": 3.77, "asymmetry": 0.26}, "C2": {"Vzz_1e21_V_per_m2": 3.71, "asymmetry": 0.29}, "C3": {"Vzz_1e21_V_per_m2": 3.91, "asymmetry": 0.34}, "C4": {"Vzz_1e21_V_per_m2": 3.86, "asymmetry": 0.32}, "C5": {"Vzz_1e21_V_per_m2": 3.73, "asymmetry": 0.25}, "C6": {"Vzz_1e21_V_per_m2": 3.78, "asymmetry": 0.23}, "O1": {"Vzz_1e21_V_per_m2": -12.1, "asymmetry": 0.64, "isotope": "17O", "quadrupole_coupling_size_MHz": 7.46, "highest_NQR_line_MHz": 2.09}, "O2": {"Vzz_1e21_V_per_m2": -12.0, "asymmetry": 0.52, "isotope": "17O", "quadrupole_coupling_size_MHz": 7.4, "highest_NQR_line_MHz": 2.12}, "O3": {"Vzz_1e21_V_per_m2": -13.5, "asymmetry": 0.3, "isotope": "17O", "quadrupole_coupling_size_MHz": 8.35, "highest_NQR_line_MHz": 2.46}, "O4": {"Vzz_1e21_V_per_m2": -11.9, "asymmetry": 0.56, "isotope": "17O", "quadrupole_coupling_size_MHz": 7.34, "highest_NQR_line_MHz": 2.09}, "O5": {"Vzz_1e21_V_per_m2": -13.9, "asymmetry": 0.3, "isotope": "17O", "quadrupole_coupling_size_MHz": 8.6, "highest_NQR_line_MHz": 2.54}, "O6": {"Vzz_1e21_V_per_m2": -11.7, "asymmetry": 0.66, "isotope": "17O", "quadrupole_coupling_size_MHz": 7.25, "highest_NQR_line_MHz": 2.03}, "O7": {"Vzz_1e21_V_per_m2": -12.3, "asymmetry": 0.64, "isotope": "17O", "quadrupole_coupling_size_MHz": 7.59, "highest_NQR_line_MHz": 2.13}, "O8": {"Vzz_1e21_V_per_m2": -13.7, "asymmetry": 0.78, "isotope": "17O", "quadrupole_coupling_size_MHz": 8.51, "highest_NQR_line_MHz": 2.33}, "O9": {"Vzz_1e21_V_per_m2": -13.6, "asymmetry": 0.28, "isotope": "17O", "quadrupole_coupling_size_MHz": 8.41, "highest_NQR_line_MHz": 2.49}, "O10": {"Vzz_1e21_V_per_m2": -12.8, "asymmetry": 0.78, "isotope": "17O", "quadrupole_coupling_size_MHz": 7.94, "highest_NQR_line_MHz": 2.18}, "O11": {"Vzz_1e21_V_per_m2": -11.7, "asymmetry": 0.57, "isotope": "17O", "quadrupole_coupling_size_MHz": 7.24, "highest_NQR_line_MHz": 2.06}, "O12": {"Vzz_1e21_V_per_m2": -13.4, "asymmetry": 0.39, "isotope": "17O", "quadrupole_coupling_size_MHz": 8.26, "highest_NQR_line_MHz": 2.41}, "O13": {"Vzz_1e21_V_per_m2": -12.1, "asymmetry": 0.58, "isotope": "17O", "quadrupole_coupling_size_MHz": 7.49, "highest_NQR_line_MHz": 2.13}, "O14": {"Vzz_1e21_V_per_m2": -13.9, "asymmetry": 0.83, "isotope": "17O", "quadrupole_coupling_size_MHz": 8.59, "highest_NQR_line_MHz": 2.33}, "O15": {"Vzz_1e21_V_per_m2": -12.0, "asymmetry": 0.54, "isotope": "17O", "quadrupole_coupling_size_MHz": 7.46, "highest_NQR_line_MHz": 2.13}}}, "ground_state": {"method": "r²SCAN+rVV10", "program": "dft", "energy_above_hull_meV_per_atom": 50, "magnetic_order": "ferromagnetic", "kind_of_order_is_decided_in_this_method": false}, "notes_on_the_results": {"notes": ["Where the asymmetry is near 1, Vzz's sign and axis say little.", "The remaining notes are on the crystal's structure and ground state.", "The magnetic order is undecided, since the lowest states are too close to rank with confidence."]}, "run_times": {"this_property": ["r²SCAN+rVV10 single point with electric field gradients (62 atoms, 60 k-points, spin-polarised): 2.1 min on 16 vCPUs (AMD EPYC)."]}}